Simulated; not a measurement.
{"material": "amorphous Ge₂₀Te₈₀", "family": "infrared chalcogenide glasses", "design": {"base": "Te", "second": "Ge", "second_percent": 20, "third": null, "third_percent": 0, "fourth": null, "fourth_percent": 0}, "nominal_atomic_percent": {"Ge": 20.0, "Te": 80.0}, "method": "One cell of this glass, which learned potentials quenched from the melt and DFT then relaxed. One cell's values scatter about the glass's. The melts were cooled under a load, which was chosen to bring six trial glasses near their measured densities. So fast a quench leaves more disorder than a real glass has, and the composition may really crystallise or unmix. VASP then calculated the cells in r²SCAN+rVV10 at one k-point, without spin. A cell counts as relaxed if no force is over 0.15 eV/Å. A learned potential proposes how the ions follow a strain or a field, and directions in which it slides are pinned. That can leave one cell's modulus a fifth too high. The moduli are Voigt's averages, an upper bound. Neighbours are counted within 0.4 Å of the sum of their covalent radii but not across four-membered rings, and their means are over the atoms. The mean bond length averages each kind of bond's median. The formation energy is from the elements' crystals and molecules, whose runs had their own cutoff and k-meshes, with no correction. The electrons' responses are plain r²SCAN's. The spectrum is of independent electrons on a finer mesh, with the empty bands raised by HSE06's shift. Tauc's line is fitted where α is 100,000 to 400,000 per cm. The index is at 1550 nm, from that spectrum alone. The index leaves out the defects' absorption, below the Tauc gap or under 0.25 eV in r²SCAN. A nearly gapless cell's index can be a fifth from the others'.", "check_against_measurements": {"summary": "Against measurements on chalcogenide films and glasses, this method's mean error, and its root-mean-square error in a change, were: density 3% low and 4% (32 cases, and 1 with no value); Young's modulus 14% low and 20% (32 cases); index 7% high and 11% (18 cases); dielectric constant κ 4% high and 24% (8 cases, and 2 with no value); Tauc gap 22% low and 29% (27 cases). Over amorphous materials of all sorts, they were 1% high and 2% for 50 bond lengths, and 1% high and 13% for 53 coordination numbers. Between like materials the Tauc gap did no better than predicting no change. There were too few cases to judge dielectric constant κ. No formation energy or thermal conductivity was compared.", "properties": {"density": {"bar": "met", "least_change_taken_as_resolved": "10%"}, "Young's modulus": {"bar": "missed, with an error in a change of 20%, against a bar of 13% and 44% for predicting no change", "least_change_taken_as_resolved": "22%"}, "refractive index": {"bar": "missed, with an error in a change of 11%, against a bar of 3.5% and 22% for predicting no change", "least_change_taken_as_resolved": "13%"}, "mean bond length": {"bar": "missed, with an error in a change of 2.7% among films, against a bar of 2% and 22% for predicting no change", "least_change_taken_as_resolved": "4%"}, "mean coordination number": {"bar": "missed, with an error in a change of 13% (15% among films), against a bar of 10% and 69% for predicting no change", "least_change_taken_as_resolved": "17%"}}, "failed": {"Tauc gap, between like materials": "an error in a change of 29%, against a bar of 9% and 24% for predicting no change"}}, "atoms_in_the_cell": {"Ge": 20, "Te": 80}, "density_g_per_cm3": 5.439, "youngs_modulus_gpa": 18.834, "mean_coordination": 2.56, "mean_bond_length_angstrom": 2.731, "formation_energy_ev_per_atom": 0.077, "refractive_index": 4.433, "tauc_gap_ev": 0.661, "bulk_modulus_gpa": 16.578, "shear_modulus_gpa": 7.185, "hse06_gap_between_levels_at_gamma_ev": 0.488, "failures": ["It gave no response to a field. Its gap in r²SCAN is under 0.25 eV, which is too narrow for a finite field."], "structure_from_the_learned_potential": {"cubic_cell_side_angstrom": 15.081, "positions_angstrom": {"Ge": [[11.963, 10.825, 11.522], [10.244, 7.268, 10.918], [14.993, 3.53, 9.967], [12.379, 7.385, 3.996], [11.677, 5.227, 10.483], [2.354, 9.15, 0.428], [3.507, 10.594, 9.143], [11.795, 13.207, 6.924], [15.021, 14.251, 4.879], [7.035, 5.35, 9.81], [5.784, 8.104, 2.452], [7.645, 13.449, 7.326], [9.042, 12.813, 13.486], [0.292, 2.9, 5.818], [7.092, 6.9, 13.057], [6.059, 5.848, 1.393], [9.947, 6.851, 0.821], [9.127, 0.878, 0.296], [6.055, 0.268, 13.607], [8.514, 3.932, 6.316]], "Te": [[10.897, 2.755, 9.745], [10.427, 12.091, 0.52], [4.724, 2.347, 10.77], [9.442, 2.089, 4.783], [2.857, 6.027, 11.116], [14.735, 7.86, 2.986], [1.358, 12.116, 5.269], [12.532, 4.405, 12.838], [3.605, 13.602, 6.061], [7.183, 7.939, 4.658], [4.931, 14.609, 9.766], [6.401, 11.955, 9.106], [12.192, 6.579, 14.535], [0.952, 8.495, 6.66], [14.568, 1.523, 2.004], [3.179, 8.139, 2.748], [9.878, 0.134, 12.94], [4.566, 14.135, 2.84], [1.14, 5.139, 4.835], [12.391, 8.787, 10.034], [11.41, 12.153, 4.582], [13.635, 0.07, 7.02], [4.819, 8.134, 9.486], [13.642, 11.75, 8.141], [10.759, 2.788, 0.846], [2.598, 3.678, 0.558], [6.755, 1.85, 0.436], [3.652, 9.633, 6.33], [4.863, 6.857, 5.946], [4.416, 11.423, 2.984], [1.418, 3.835, 12.064], [12.95, 1.45, 14.813], [8.401, 4.895, 12.131], [8.105, 3.104, 8.747], [14.07, 10.603, 2.875], [13.842, 5.581, 8.958], [4.23, 9.316, 13.589], [8.472, 8.537, 14.55], [6.466, 12.798, 13.932], [0.819, 10.885, 12.432], [9.406, 11.276, 11.467], [1.567, 1.163, 4.352], [6.589, 10.023, 6.854], [3.576, 0.887, 13.19], [0.164, 4.303, 1.749], [7.254, 1.183, 11.469], [9.132, 14.02, 2.07], [7.027, 0.609, 4.153], [13.075, 10.418, 13.853], [6.595, 10.399, 1.512], [4.501, 4.051, 2.558], [8.794, 7.172, 8.61], [11.927, 4.854, 3.811], [7.585, 12.028, 5.152], [12.811, 2.524, 5.745], [1.056, 11.339, 1.121], [6.101, 0.436, 6.848], [13.09, 12.996, 10.522], [2.561, 13.53, 8.715], [0.771, 7.783, 12.013], [2.298, 5.815, 7.344], [12.449, 8.51, 6.416], [0.611, 13.798, 13.049], [1.329, 2.17, 8.179], [4.908, 5.967, 14.141], [13.135, 13.261, 14.27], [10.223, 5.88, 6.483], [10.191, 10.121, 6.167], [9.886, 14.355, 8.279], [0.944, 9.578, 9.228], [13.497, 13.842, 2.847], [3.912, 3.296, 7.229], [0.626, 7.319, 14.735], [6.041, 4.22, 5.399], [10.524, 8.644, 2.646], [8.468, 4.993, 2.004], [13.403, 1.754, 10.929], [2.534, 14.029, 0.066], [3.558, 11.498, 11.965], [6.722, 8.848, 11.328]]}}, "structure_relaxed_by_dft": {"cubic_cell_side_angstrom": 15.269, "positions_angstrom": {"Ge": [[12.201, 10.993, 11.575], [10.383, 7.378, 11.084], [15.182, 3.613, 10.06], [12.487, 7.559, 4.073], [11.797, 5.274, 10.717], [2.496, 9.038, 0.483], [3.542, 10.857, 9.216], [12.037, 13.248, 6.908], [15.263, 14.48, 4.873], [7.166, 5.44, 9.803], [5.815, 8.256, 2.519], [7.825, 13.53, 7.359], [9.138, 12.906, 13.51], [0.223, 2.976, 5.85], [7.209, 7.067, 13.221], [6.131, 6.065, 1.345], [10.011, 7.008, 0.811], [9.258, 0.695, 0.425], [6.147, 0.184, 13.755], [8.613, 4.012, 6.414]], "Te": [[11.079, 2.791, 10.007], [10.456, 12.076, 0.371], [4.918, 2.278, 10.894], [9.542, 2.175, 4.793], [2.595, 6.542, 11.242], [14.874, 8.047, 3.124], [1.45, 12.367, 5.391], [12.702, 4.561, 13.111], [3.74, 13.875, 6.063], [7.275, 8.011, 4.685], [5.075, 14.766, 9.869], [6.6, 12.087, 9.183], [12.294, 6.73, 14.833], [0.922, 8.544, 7.064], [14.932, 1.616, 1.89], [3.22, 8.152, 2.908], [9.992, 0.097, 13.215], [4.454, 14.272, 2.903], [1.128, 5.292, 5.067], [12.603, 8.86, 10.211], [11.656, 12.184, 4.554], [13.779, 0.051, 6.966], [5.043, 8.406, 9.384], [13.903, 11.807, 8.171], [11.083, 2.319, 1.318], [2.819, 3.656, 0.428], [6.845, 1.651, 0.525], [3.562, 9.631, 6.509], [5.099, 6.786, 6.068], [4.016, 11.561, 3.104], [1.665, 4.063, 11.94], [13.141, 1.429, 14.942], [8.415, 5.029, 12.22], [8.341, 3.15, 8.898], [14.396, 10.913, 2.884], [13.914, 5.614, 9.088], [4.271, 9.348, 13.567], [8.546, 8.734, 14.74], [6.55, 12.855, 13.831], [0.79, 11.021, 12.84], [9.64, 11.431, 11.457], [1.571, 1.287, 4.365], [6.547, 10.113, 7.031], [3.644, 0.828, 13.343], [0.298, 4.308, 1.341], [7.411, 1.212, 11.694], [9.002, 13.841, 1.955], [7.265, 0.582, 4.327], [13.197, 10.598, 13.992], [6.312, 10.666, 1.662], [4.599, 4.211, 2.47], [8.969, 7.3, 8.718], [12.088, 4.988, 3.958], [7.664, 12.057, 5.228], [12.924, 2.558, 5.702], [1.307, 11.385, 1.163], [6.299, 0.374, 7.016], [13.446, 13.097, 10.539], [2.713, 13.785, 8.758], [0.402, 7.9, 12.441], [2.407, 5.78, 7.519], [12.485, 8.583, 6.526], [0.541, 13.962, 13.382], [1.213, 2.156, 8.202], [4.938, 6.244, 14.276], [13.213, 13.427, 14.568], [10.339, 5.986, 6.505], [10.27, 10.281, 6.172], [10.083, 14.567, 8.094], [0.975, 9.896, 9.51], [13.709, 14.028, 2.884], [3.811, 3.255, 7.367], [0.412, 7.486, 15.212], [6.141, 4.16, 5.495], [10.543, 8.744, 2.733], [8.501, 4.983, 1.555], [13.69, 1.916, 11.277], [2.558, 14.322, 0.127], [3.519, 11.703, 12.085], [6.627, 9.077, 11.567]]}}, "run_times": ["melt and quench on a learned NEP in LAMMPS, and an anneal on PET-MAD-S 1.6, 6 runs (100 atoms): 1,069 to 1,105 s each on 4 vCPUs (AMD EPYC).", "r²SCAN+rVV10 relaxation in VASP, 6 runs (100 atoms): 1,199 to 2,163 s each on 16 vCPUs (AMD EPYC, Intel Xeon).", "r²SCAN response to a field in VASP, with no result, 3 runs: 84 to 145 s each on 16 vCPUs (Intel Xeon).", "r²SCAN+rVV10 elastic constants in VASP, 6 runs (100 atoms): 1,219 to 1,689 s each on 16 vCPUs (AMD EPYC, Intel Xeon).", "HSE06 levels in VASP, 4 runs (100 atoms): 248 to 299 s each on 16 vCPUs (AMD EPYC, Intel Xeon).", "r²SCAN optical spectrum in VASP, 4 runs (100 atoms): 468 to 819 s each on 16 vCPUs (AMD EPYC, Intel Xeon).", "r²SCAN response to a field in VASP (100 atoms): 2,135 s on 16 vCPUs (Intel Xeon).", "r²SCAN+rVV10 force constants in VASP (100 atoms): 508 s on 16 vCPUs (Intel Xeon)."]}